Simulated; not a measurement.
{"what": "Modifying a surface, as before an etch: O replaced by 2 F, on bare Cu₂O(111)", "coverage": "6 exchanges in the cell, which is 4.8 per nm², or 3/2 for each (1×1) cell of the unreconstructed face", "series": "The coverage changes, through 1, 3, 6, 9 and 12 in the cell.", "method": "Plane-wave PAW DFT in our DFT code, with a smooth cutoff centred on 570 eV, a Γ-centred 2×2 mesh, a dipole correction, and Gaussian smearing of 0.02 eV, extrapolated to zero. Slabs and gases were relaxed in r²SCAN+rVV10. RPBE, rev-vdW-DF2 and HSE06 are single points on the r²SCAN+rVV10 structures and lattice, and of those only rev-vdW-DF2 has dispersion. The cell keeps the untreated lattice, so a modified layer can be strained. Energies have no zero-point, thermal or spin–orbit terms, and none is a barrier. Each slab's energy had a search for lower electronic states, spin-polarised ones included (a lighter one in HSE06). Each gas is the lowest of a few shapes, in each functional's own lowest spin, which needn't be the measured ground state.", "starting_surface": "Cu₆₄O₃₂, over 124.0 Å². The slab was cut from the bulk crystal, with 4 trilayers, of which the lowest 2 are held. Its back is bare and relaxed. This is the stoichiometric face, whose singly bonded Cu have sunk sideways, 1.6 Å from their sites, and move easily. A face without them may be more stable, and wasn't tried.", "search": "Basin hopping with short anneals, on the learned potentials PET-MAD-XS and PET-MAD-S (1.6), which have no spin, tried 13,962 structures, with the added atoms on the surface, in its bonds and beneath it. From the lowest, 400 more were tried on another learned potential. The lowest structures at a neighbouring coverage (after a further search) and with other added elements were also tried here, first on a learned potential. The surface's own atoms could move, but none was added or lost beyond the exchange, which fixes only the net composition. A structure didn't count if a molecule had come off, if two like added atoms had bonded, if one lay among the held atoms, or if it stood over 6 Å above the starting top. DFT calculated 22 of them and relaxed 15, with PET-MAD-S choosing the optimiser's steps. DFT ranked them without spin, apart from the few that had a search for lower states, and then tried 9 of the others again with spin. The lowest in this cell needn't be the real surface's form, nor one that it can reach.", "known_errors": "This surface's values haven't been checked against measurements. On elemental metals, r²SCAN+rVV10 overbound 14 measured adatoms by a mean 12% of their bonds (0.41 eV), and RPBE erred by 5%. Against nine measured enthalpies of reactions among main-group gases, the bare electronic energies were off by a mean 2% (0.16 eV) in r²SCAN+rVV10, 8% in RPBE, 5% in rev-vdW-DF2 and 2% in HSE06. Against four of tungsten's fluorides, which also lack spin–orbit coupling, r²SCAN+rVV10 overbound by a mean 7% (0.9 eV). Removal energies haven't been checked against measurements, and aren't etch rates. They can jump by several eV between coverages, with how well the hole heals. Of about 1,600 whose remaining atoms another calculation also reached, a fifth were over 10% lower with the rest in its lowest known form. RPBE's removal energies can be far below the others'. In one test each on Si, TiN and HfO₂, relaxing the slabs in RPBE at its own volume raised them by 1, 5 and 19% (up to 0.65 eV), which closed under a fifth of that difference. A second search, twice as hard and from another seed, ended over 0.05 eV a cell above or below the first in 3 of 78 plain overlayers, and in 33 of 76 rebuilt layers. Those 33 differed by a median 3% of the mean reaction energy (0.04 eV), and four by over 10%. On the same structures and one k-point, VASP differed from our DFT code by a mean 0.7% in both 173 reaction energies (0.01 eV) and 100 removal energies (0.03 eV). Lower structures can still have been missed. A rebuilt layer's shift of levels depends on the structure that its search ended in, which all the methods share. In 76 such layers a second search moved it by a mean 22% (0.24 eV) in r²SCAN+rVV10, and by up to 2 eV, with a change of sign. It moved 78 plain overlayers' shifts by a mean 4%, and seven of those by 0.05 to 0.5 eV. ", "lowest_structure_in_r²SCAN+rVV10": "Back bonds broken in the cell, besides those of the atoms that were exchanged: 8. Added atoms that lie beneath a neighbour: 0. Atoms other than H, N, O, S and halogens that lie over 1.2 Å from the starting places that they best match: 10 Cu (up to 1.7 Å). With so many moved, another matching of the atoms could give far fewer broken and new bonds. New bonds among the surface's own atoms: 18 Cu–Cu.", "reaction_energies_eV (negative is downhill)": [{"reaction": "O(surface) + 2 HF(g) → 2 F(surface) + H₂O(g)", "mean_from_the_starting_surface": {"r²SCAN+rVV10": -0.86, "RPBE": -0.29, "rev-vdW-DF2": -0.47, "HSE06": -0.51}, "methods_on_its_sign": "they agree", "mean_from_3_to_6_in_the_cell": {"r²SCAN+rVV10": -0.75, "RPBE": -0.06, "rev-vdW-DF2": -0.26, "HSE06": -0.44}}, {"reaction": "O(surface) + F₂(g) → 2 F(surface) + 1/2 O₂(g)", "mean_from_the_starting_surface": {"r²SCAN+rVV10": -4.0, "RPBE": -3.32, "rev-vdW-DF2": -3.46, "HSE06": -3.71}, "methods_on_its_sign": "they agree"}], "taking_off_an_atom": {"about": "The energy to take one atom of the surface into the gas, alone or with ligands from within 5 Å. PET-MAD-S ranked up to 12 unlike atoms that have enough within that reach, mostly with only their own and the nearest others, and DFT relaxed what the easiest of those left behind. That had no further search, so each value is an upper bound on its reaction's energy in this cell. A lone atom was taken from a modified site. Bonds and moves are net changes, since a like atom can drop into the hole. Only these products were tried.", "from_this_surface": [{"leaves_as": "CuF(g)", "its_unpaired_electrons_in_r²SCAN+rVV10": 0, "energy_eV": {"r²SCAN+rVV10": 4.05, "RPBE": 2.3, "rev-vdW-DF2": 3.27, "HSE06": 3.05}, "methods_on_the_sign": "they agree", "bonds_cut": {"Cu–Cu": 1, "Cu–O": 1, "Cu–F": 2}, "its_ligands": "It had 1 of its 1 ligand already.", "atoms_tried": 8, "largest_move_of_the_rest_Å": 0.32, "doubts": ["Some of these results are doubtful; see the notes after them."], "notes_on_the_results": {"doubts": ["It has little or no gap in r²SCAN+rVV10, and the mesh was chosen for a slab with one."]}}]}, "the_modified_layer": {"about": "All in r²SCAN+rVV10, as means over each group. For the surface's own atoms, two numbers are the values before and after the modification. Bonds are judged by distance. A back bond joins two of the starting surface's atoms, other than H and terminal groups, and counts as broken once it's 25% longer or another atom has gone into it. ICOHP (more negative for a stronger covalent bond, and not a bond energy) and the bond order ICOBI come from our DFT code's own, still provisional projection, and compare only between bonds of the same elements. Bader's charges are left out where their basins are in doubt. Löwdin's depend on the projection, and show only trends.", "added_atoms": [{"atoms": "8 F, bonded to 2 Cu", "height_over_those_Å": 0.96, "Bader_charge_e": -0.7, "Löwdin_charge_e": -0.64, "F–Cu": {"length_Å": 1.895, "range_Å": [1.83, 1.99], "ICOHP_eV": -1.96, "ICOBI": 0.22}}, {"atoms": "4 F, bonded to 3 Cu", "height_over_those_Å": 0.34, "Bader_charge_e": -0.75, "Löwdin_charge_e": -0.69, "F–Cu": {"length_Å": 2.04, "range_Å": [1.99, 2.11], "ICOHP_eV": -1.17, "ICOBI": 0.12}}], "lowest_and_highest_added_atom_over_the_starting_top_Å": [-0.59, 1.03], "mean_distance_to_the_nearest_like_added_atom_Å": {"F": 2.8}, "the_surface's_atoms": [{"atoms": "4 Cu, bonded to 1 F of the added atoms", "rise_Å": -0.39, "Bader_charge_e": [0.64, 0.43], "change_of_Löwdin_charge_e": -0.18, "back_bonds_an_atom": {"before": 4.0, "kept": 2.5, "lost_in_the_exchange": 1.5, "new": {"Cu": 2.5}}, "kept_back_bonds": {"to": "Cu, O", "length_Å": [2.51, 2.575], "ICOHP_eV": [-1.16, -0.96], "ICOBI": [0.179, 0.139]}}, {"atoms": "12 Cu, bonded to 2 F of the added atoms", "rise_Å": 0.26, "Bader_charge_e": [0.53, 0.77], "change_of_Löwdin_charge_e": 0.22, "size_of_the_Hirshfeld_moment_μB": [0, 0.24], "back_bonds_an_atom": {"before": 4.5, "kept": 2.7, "broken": 0.8, "lost_in_the_exchange": 1.0, "new": {"Cu": 1.4}}, "kept_back_bonds": {"to": "Cu, O", "length_Å": [2.456, 2.629], "ICOHP_eV": [-1.21, -0.94], "ICOBI": [0.188, 0.155]}}], "broken_back_bonds_in_the_cell": 8, "the_cell's_net_and_summed_absolute_moments_μB": {"after": [4.0, 4.0]}}, "levels_eV": {"about": "The edges are the highest filled and lowest empty levels on the mesh, from the vacuum over the top face. The whole slab's are often states of its untreated back, so the upper half's take only levels with a third or more of their weight above about the starting slab's middle, and can jump by 1 eV or more as a level crosses that share. They are a thin slab's, which may be surface states, and aren't the bulk's ionisation energy or electron affinity.", "edges": {"r²SCAN+rVV10": {"before": {"whole_slab": [-5.18, -4.31], "upper_half": [-5.18, -4.31]}, "after": {"whole_slab": [-6.22, -6.06], "upper_half": [-6.22, -6.06]}}, "HSE06": {"before": {"whole_slab": [-5.82, -3.77], "upper_half": [-5.82, -3.77]}, "after": {"whole_slab": [-6.75, -5.49], "upper_half": [-6.75, -5.49]}}}, "rise_of_the_vacuum_level_over_the_held_atoms'_potential": {"r²SCAN+rVV10": 1.14, "RPBE": 1.25, "rev-vdW-DF2": 1.25, "HSE06": 0.96}}, "other_structures": {"others_that_r²SCAN+rVV10_relaxed_to_within_0.01_to_0.2_eV_a_cell": 3, "some_with_other_sites_or_bonds (which needn't be the next lowest)": [{"r²SCAN+rVV10_energy_above_this_one_eV_a_cell": 0.02, "added_atoms": "8 F bonded to 2 Cu; 4 F bonded to 3 Cu. Broken bonds of the surface's own: 13. New ones: 22."}, {"r²SCAN+rVV10_energy_above_this_one_eV_a_cell": 0.18, "added_atoms": "6 F bonded to 2 Cu; 6 F bonded to 3 Cu. Broken bonds of the surface's own: 9. New ones: 16."}, {"r²SCAN+rVV10_energy_above_this_one_eV_a_cell": 0.2, "added_atoms": "8 F bonded to 3 Cu; 4 F bonded to 2 Cu. Broken bonds of the surface's own: 7. New ones: 16."}]}, "structure": {"about": "Relaxed in r²SCAN+rVV10, in Cartesian Å, and without its 48 deepest atoms.", "cell": [[11.965, 0.0, 0.0], [-5.982, 10.362, 0.0], [0.0, 0.0, 28.0]], "added": ["F 0.79 10.21 11.60", "F 3.78 5.03 11.60", "F 10.05 0.29 11.37", "F 7.06 5.47 11.37", "F -4.67 10.23 10.82", "F -1.68 5.05 10.82", "F -1.92 9.92 10.28", "F 1.07 4.74 10.28", "F 5.55 3.54 10.06", "F 2.56 8.72 10.06", "F -0.46 2.38 9.99", "F -3.45 7.56 9.99"], "others": ["Cu 8.24 0.61 10.67", "Cu 5.25 5.79 10.67", "Cu 9.74 3.46 10.10", "Cu 6.75 8.64 10.10", "Cu 5.98 0.13 9.96", "Cu 2.98 5.31 9.96", "Cu 11.15 0.31 9.88", "Cu 8.16 5.49 9.88", "Cu 2.64 0.84 9.70", "Cu -0.35 6.02 9.70", "Cu 4.23 8.06 9.65", "Cu 7.22 2.88 9.65", "Cu -1.54 8.08 9.58", "Cu 1.45 2.90 9.58", "O 8.82 1.96 9.48", "O 5.83 7.14 9.48", "Cu 3.86 2.89 9.41", "Cu 0.87 8.07 9.41", "O 5.71 0.43 8.12", "O 2.72 5.61 8.12", "O 11.72 0.32 8.10", "O 8.73 5.50 8.10", "Cu 2.56 2.01 7.68", "Cu -0.43 7.20 7.68", "Cu 8.79 1.99 7.66", "Cu 5.80 7.17 7.66", "Cu -1.68 4.72 7.48", "Cu -4.67 9.90 7.48", "Cu -1.75 9.89 7.43", "Cu 1.24 4.71 7.43", "Cu 5.71 2.14 7.42", "Cu 2.72 7.32 7.42", "Cu 1.19 9.90 7.41", "Cu 4.18 4.72 7.41", "Cu -3.15 7.24 7.41", "Cu -0.16 2.06 7.41", "Cu 7.25 4.66 7.38", "Cu 4.25 9.84 7.38", "O -0.24 3.81 6.76", "O -3.23 8.99 6.76", "O 2.70 9.05 6.74", "O 5.69 3.87 6.74"]}, "run_times": ["r²SCAN+rVV10 relaxation of the starting surface in our DFT code, with other functionals' single points (96 atoms): 4,288 s on 16 vCPUs (Intel Xeon).", "r²SCAN+rVV10 relaxations of a gas in our DFT code, with other functionals' single points, 5 runs (2 to 3 atoms): 143 to 1,851 s each on 8 vCPUs (AMD EPYC, Intel Xeon).", "relaxations with the treatment undone, on the learned potential PET-MAD-S (1.6): 88 s on 16 vCPUs (Intel Xeon 6975P-C).", "HSE06 single points in our DFT code, from r²SCAN+rVV10's states (96 atoms): 1,711 s on 32 vCPUs (AMD EPYC).", "basin hopping on the learned potentials PET-MAD-XS and PET-MAD-S (1.6), 3 runs (102 atoms): 2,231 to 3,047 s each on 16 vCPUs (AMD EPYC, Intel Xeon).", "random changes to structures, with no calculation, 2 runs: 7 s each on 4 vCPUs (Intel Xeon).", "relaxations with a learned potential, and not DFT, 3 runs (102 atoms): 2 to 26 s each on one shared H100.", "r²SCAN+rVV10 relaxations of a coverage's candidates in our DFT code, with other functionals' single points, 4 runs (102 atoms): 3,496 to 14,324 s each on 16 vCPUs (AMD EPYC, Intel Xeon 6975P-C).", "r²SCAN+rVV10 relaxations of the surfaces that products leave behind, in our DFT code, with other functionals' single points (100 atoms): 9,596 s on 16 vCPUs (AMD EPYC 9755).", "HSE06 single points in our DFT code, from r²SCAN+rVV10's states (102 atoms): 116 s on one H100."]}